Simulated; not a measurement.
{"material": "amorphous Sn₄₉In₃₄Mg₁₇ oxide", "nominal_atomic_percent": {"In": 12.78, "Mg": 6.39, "O": 62.41, "Sn": 18.42}, "how_its_cells_were_made": "The learned potential PET-MAD-S 1.6 cooled 6 melts of about 97 atoms (starting temperature 3500 to 3800 K) at 77 to 240 K/ps, with its pressure corrected to DFT's, to 45% of their starting temperature, and then to 300 K in a few ps. VASP, in r²SCAN+rVV10 without spin, then relaxed each glass's atoms and volume at 0 K. Springs kept the hot anions from pairing. So fast a quench leaves more disorder than a real glass has, and the composition may really crystallise or unmix.", "cell": "Number 2 of 6. One cell's values scatter about the glass's.", "atoms_in_the_cell": {"In": 12, "Mg": 6, "O": 60, "Sn": 18}, "structure": {"method": "A learned potential's quench, last relaxed in r²SCAN+rVV10 by our DFT code.", "cubic_cell_side_angstrom": 10.8, "positions_angstrom": {"In": [[7.7, 3.88, 8.74], [0.13, 8.18, 1.15], [2.49, 5.37, 0.17], [3.65, 8.61, 1.47], [0.01, 2.3, 6.64], [8.18, 8.82, 10.0], [4.54, 1.66, 10.37], [8.32, 1.73, 0.38], [9.31, 5.64, 6.28], [10.42, 8.92, 7.24], [5.21, 10.31, 5.11], [6.47, 4.96, 5.68]], "Mg": [[2.74, 2.02, 4.16], [1.71, 2.91, 9.62], [4.16, 7.23, 5.94], [8.78, 5.54, 2.55], [7.98, 0.31, 7.95], [7.22, 8.16, 6.88]], "O": [[7.29, 6.61, 1.87], [2.6, 5.34, 4.5], [4.98, 2.56, 8.19], [2.27, 1.26, 0.05], [5.87, 0.63, 3.31], [10.38, 4.4, 2.63], [10.74, 4.27, 7.34], [1.51, 9.21, 8.06], [2.21, 4.8, 2.09], [6.61, 3.14, 4.54], [3.57, 3.54, 10.3], [1.23, 7.05, 10.25], [0.43, 9.67, 5.3], [5.61, 4.47, 1.8], [9.4, 9.89, 8.73], [3.85, 0.27, 8.76], [8.09, 2.94, 2.16], [6.22, 7.84, 10.37], [9.34, 0.94, 6.66], [1.96, 7.7, 2.61], [0.7, 9.95, 0.15], [7.85, 9.1, 3.17], [1.86, 2.82, 5.74], [6.08, 4.81, 9.71], [0.78, 4.45, 10.18], [6.01, 8.33, 5.39], [10.26, 1.66, 1.16], [2.32, 6.67, 6.88], [2.63, 3.82, 7.88], [9.64, 3.07, 4.95], [9.43, 7.39, 10.73], [3.49, 8.9, 4.94], [1.05, 1.66, 3.25], [8.84, 0.84, 3.85], [3.16, 8.88, 10.19], [6.13, 1.76, 0.87], [6.75, 0.5, 6.21], [3.69, 6.14, 9.46], [3.68, 0.91, 5.56], [0.05, 9.76, 2.73], [7.96, 5.97, 4.41], [2.7, 10.35, 2.47], [7.88, 1.86, 9.22], [4.15, 6.51, 1.31], [6.82, 9.5, 8.39], [8.84, 8.71, 5.86], [4.13, 3.02, 3.29], [5.18, 6.14, 4.2], [5.38, 8.71, 2.59], [4.75, 5.28, 6.75], [5.07, 10.28, 0.32], [7.82, 3.6, 6.75], [7.52, 6.23, 7.17], [1.48, 1.4, 8.21], [0.24, 5.87, 5.2], [8.02, 10.39, 0.64], [4.29, 8.25, 7.79], [10.22, 6.96, 2.66], [8.81, 4.76, 10.15], [10.26, 6.88, 7.87]], "Sn": [[1.94, 10.55, 9.46], [4.43, 4.51, 8.57], [6.49, 10.22, 1.86], [6.7, 7.45, 3.65], [3.31, 1.86, 7.23], [6.07, 2.66, 2.68], [4.01, 5.02, 3.0], [5.99, 6.04, 0.5], [7.95, 1.93, 5.48], [5.07, 9.25, 9.31], [9.41, 9.77, 4.25], [2.54, 7.56, 8.63], [10.33, 5.9, 9.62], [1.07, 0.52, 1.6], [1.69, 4.88, 6.32], [9.96, 2.52, 3.04], [1.84, 9.24, 3.97], [0.9, 5.78, 3.31]]}}, "density": {"method": "The volume that VASP's r²SCAN+rVV10 gave after the learned potential's quench.", "known_error": "It was 4% from the measured density (root mean square) in 45 oxide glasses and dense films.", "g_per_cm3": 6.09}, "thermal_conductivity": {"method": "Calculated by the harmonic theory of Allen and Feldman, in r²SCAN+rVV10 without spin, by our plane-wave PAW DFT code. That relaxed the cell's atoms again at its volume, to 0.003 eV/Å, and found its force constants by perturbation theory, at 500 eV and Γ. They were interpolated to 4×4×4 wavevectors, with the long-ranged forces of the Born charges. A mode's diffusivity sums its couplings to the others by the heat flux, and we gave that sum's delta function a Gaussian's standard deviation of 1.1 meV, which is four spacings of the lower half of the modes. The modes have Bose–Einstein statistics, and the structure is frozen at every temperature. Anharmonicity, the long free paths of sound waves, any electrons' heat and a film's interfaces are left out.", "known_error": "It usually reads low, and it failed its check on films. For about 55 bulk oxide glasses at room temperature, it gave a median 0.8 of the measured value, and 0.65 to 1.1 for eight in ten. About a quarter of those were measured as diffusivities, which we multiplied by our own heat capacities. For 19 oxide and nitride films the median was 0.8 too, but that range was 0.5 to 1.6, and it predicted the changes between one laboratory's films no better than assuming none. In–Zn and In–Ga–Zn oxides read 0.45 to 0.75, and no oxide of Hf or Zr could be checked. Other temperatures are nearly unchecked, and the cold values can be much lower still, as Si₃N₄'s was at 100 K.", "at_300_k_w_per_m_k": 0.767, "along_x_y_and_z_at_300_k_w_per_m_k": [0.77, 0.771, 0.761], "by_temperature_w_per_m_k": {"100 K": 0.412, "150 K": 0.552, "200 K": 0.651, "250 K": 0.719, "300 K": 0.767, "400 K": 0.826, "500 K": 0.858, "600 K": 0.877}}, "dielectric_response": {"method": "Perturbation theory in r²SCAN+rVV10 by our DFT code, on a shifted 2×2×2 mesh, with the ions' part from the harmonic modes at Γ. One soft mode can dominate that part in a cell.", "known_error": "These weren't themselves checked against measurements. In 356 oxide cells both constants were a median 2% above those of a method in VASP, whose static constant erred by about 25% against measured oxides. That one was 1.6 to 1.8 times too high for five of nine films with much La or Zr, and only 0.4 to 0.6 of the four highest measured constants, those of Nb₂O₅, SrTa₂O₆, LaLuO₃ and a bismuth borate.", "electronic_dielectric_constant": 4.04, "static_dielectric_constant": 12.8, "mean_born_charges_e": {"In": 3.24, "Mg": 2.14, "O": -2.04, "Sn": 3.94}}, "notes_on_the_results": {"remarks": ["1 of the 6 melts showed Bragg peaks at first, and ended amorphous only when cooled again, faster."]}, "run_times": ["r²SCAN+rVV10 relaxation, perturbation theory with a field and Allen–Feldman sums in our DFT code (96 atoms): 638 s on 16 vCPUs (AMD EPYC)."]}